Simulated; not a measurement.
{"formula": "Sr3CaFe4O12", "space_group": "P4/mmm", "property": "orbital make-up of the electronic states", "method": {"name": "r²SCAN+U (U = 2.5 eV on Fe), with Löwdin's projections of the states", "program": "our DFT code", "known_error": "In our tests on eleven compounds of Cr to Ni, VASP's U, which acts on other orbitals than our DFT code's, gave the d states 1 to 9 points more of the valence edge, in one made the lowest empty state another band's, and moved the d states' centre up by up to 0.4 eV and the anion's p down by up to 0.6 in the five where those were compared, while another choice of orbitals often changes a share by 10 to 60% of itself."}, "notes": ["Our DFT code projects the states on free atoms' orbitals, made orthogonal by Löwdin's method, and our own script averages over energy, so counts and shares are approximate.", "A shell's centre is the mean energy of the middle 80% of its filled states, over all its element's atoms, and its marks are the means around their 10% and 90% points. Its count includes its share of the bonds, so a formally empty shell has one too.", "What a shell has below the lowest energy that is counted, as in the 2s bands of N, O and F, is left out, so its count can be short.", "Energies are from the Fermi level, and states are counted down to −12 eV. A shell may have gaps between its marks, so its centre is a mean and needn't be a level. Weight in a distant band can pull a mark far out, and the centre too.", "The U lowers the filled states of the shell that it acts on and raises the empty ones, so these figures depend on its size.", "Densities of states are of both spins, and are converged to about 5%, except beside narrow peaks and in dips. Those at the Fermi level are averaged over about 0.1 eV, so beside a steep edge they take in its tail.", "The rest of the states lies in shells that aren't named, such as most elements' outer s, or in no orbital, as between the atoms. Most metals' empty p shells aren't projected on, so their neighbours' counts and shares take in part of that weight.", "The empty d shells of Sr and Ca are projected on for the shares, and not for the counts.", "The d shells of Sr and Ca are wide enough to take in part of the neighbours' states, so their weight at the Fermi level can be too high.", "The remaining notes are on the crystal's structure and ground state.", "r²SCAN+U can choose the wrong magnetic order, or give one to a crystal that really has none."], "caution": "The crystal's structure or ground state is in some doubt; see the notes after the results.", "values": {"filled_shells": {"Fe 3d": {"electrons_per_atom": 5.6, "centre_eV": -6.11, "lower_mark_eV": -7.5, "upper_mark_eV": -2.4}, "O 2p": {"electrons_per_atom": 5.1, "centre_eV": -2.71, "lower_mark_eV": -5.8, "upper_mark_eV": -0.9}}, "states_at_the_fermi_level_per_eV_per_atom": 0.11, "mean_states_per_eV_per_atom_in_ranges_from_the_fermi_level": {"−1.5 to 0 eV": 0.59, "−0.3 to 0 eV": 0.16, "0 to 0.3 eV": 0.098, "0 to 1.5 eV": 0.15}, "shares_at_the_fermi_level_percent": {"O 2p": 73, "Fe 3d": 21, "the rest": 5}, "states_at_the_fermi_level_per_eV_per_atom_of_its_element": {"Sr 4d": 0.002, "Ca 3d": 0.001, "Fe 3d": 0.12, "O 2p": 0.13}}, "structure": {"cell": {"a": 5.417, "c": 7.673}, "sites": [["Sr", "1a", 0, 0, 0], ["Sr", "1b", 0, 0, 0.5], ["Sr", "1c", 0.5, 0.5, 0], ["Ca", "1d", 0.5, 0.5, 0.5], ["Fe", "4i", 0, 0.5, 0.2516], ["O", "2e", 0, 0.5, 0.5], ["O", "2f", 0, 0.5, 0], ["O", "8r", 0.252, 0.252, 0.2535]], "relaxed_in": "r²SCAN+U (U = 2.5 eV on Fe)", "starting_structure": "a calculated one from the Materials Project"}, "ground_state": {"method": "r²SCAN+U", "program": "our DFT code", "energy_above_hull_meV_per_atom": 13, "magnetic_order": "ferromagnetic"}, "notes_on_the_results": {"notes": ["Within 1.5 eV of the Fermi level the density of states, per eV and atom and averaged over about 0.1 eV, is highest (1.17) at −1.45 eV. It stays above half of that from −2.93 to −0.88 eV, which reaches beyond those 1.5 eV. Within 1.5 eV of the Fermi level it is lowest (0.091) at +0.80 eV.", "The remaining notes are on the crystal's structure and ground state.", "The electrons with a U may settle in several states, and this is the lowest that a search found in this cell.", "The crystal comes out as a metal with its U, which suits insulators: a U favours moments, and an order of charges or orbitals that would open a gap can be missed."]}, "run_times": {"this_property": ["Our DFT code, r²SCAN+U single point with density of states, 2 runs (20 atoms, 245 k-points, 1,296-point k-mesh for the density of states, spin-polarised): 79 s to 1.8 min each on 16 vCPUs (Intel Xeon).", "Of these, the runs added for the analysis of the shells (methods run: r²SCAN+U) used 21 vCPU-minutes.", "Of these, the runs added for the analysis of the Fermi level (methods run: r²SCAN+U) used 29 vCPU-minutes.", "A calculation may also rest on runs that weren't added for it."]}}